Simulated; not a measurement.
{"formula": "Sr2La2MgMnO8", "space_group": "C2/m", "property": "refractive index and optical absorption", "method": {"name": "r²SCAN+U by independent particles, moved to HSE06's gap, without excitons, local fields, phonons or spin–orbit coupling", "program": "dft", "known_error": "We have no test on magnets, and in our tests on 54 other crystals with direct gaps over 1.2 eV, it missed the refractive index measured below the gap by 3% on average."}, "notes": ["In a magnet one shift for all transitions is crude, and those within an ion's own shell, which colour many such crystals, are missing. r²SCAN+U misplaces the f levels of La, so the transitions from or to them are unreliable.", "The onsets share the error of HSE06's gap. In our tests on 44 magnetic insulators of 3d metals, HSE06 missed the measured gap, mostly an edge of absorption, by 0.7 eV on average, and was usually too wide.", "The remaining notes are on the crystal's structure and ground state.", "In our tests on oxides, the gap in r²SCAN with a U missed measured ones by 0.5 eV on average, and was about as often too wide as too narrow.", "r²SCAN+U can choose the wrong magnetic order, or give one to a crystal that really has none."], "values": {"refractive_index_at_long_wavelengths": 2.1, "electronic_permittivity": 4.42, "refractive_index_at_589_nm": 2.18, "refractive_index_at_589_nm_by_polarisation": {"at 12° from c": 2.16, "along b": 2.19, "at 29° from a": 2.21}, "birefringence_at_long_wavelengths": 0.051, "birefringence_at_589_nm": 0.053, "abbe_number": null, "onset_of_direct_absorption_at_1_per_μm_eV": 2.85, "onset_above_band_gap_eV": 0.4, "onset_of_direct_absorption_at_10_per_μm_eV": 3.31, "direct_absorption_at_589_nm_per_μm": 0, "efficiency_of_an_ideal_solar_cell_0.5_μm_thick_by_direct_absorption_percent": 6.2}, "structure": {"cell": {"a": 13.156, "b": 3.84, "c": 15.395, "beta": 107.35}, "sites": [["Sr", "4i", 0.355, 0, 0.2145], ["Sr", "4i", 0.3566, 0, 0.964], ["La", "4i", 0.3624, 0, 0.7122], ["La", "4i", 0.3632, 0, 0.4648], ["Mg", "4i", 0.0058, 0, 0.6286], ["Mn", "4i", 0.0027, 0, 0.8772], ["O", "2a", 0, 0, 0], ["O", "2c", 0, 0, 0.5], ["O", "4i", 0.0008, 0, 0.7579], ["O", "4i", 0.155, 0, 0.1672], ["O", "4i", 0.1564, 0, 0.9162], ["O", "4i", 0.1764, 0, 0.4157], ["O", "4i", 0.1769, 0, 0.6646], ["O", "4i", 0.4972, 0, 0.6273], ["O", "4i", 0.4992, 0, 0.8759]], "relaxed_in": "r²SCAN+U (U = 1.7 eV on Mn)", "starting_structure": "a calculated one from the Alexandria database"}, "ground_state": {"method": "r²SCAN+U", "program": "dft", "energy_above_hull_meV_per_atom": 24, "magnetic_order": "antiferromagnetic"}, "notes_on_the_results": {"notes": ["Every transition is moved up by 1.08 eV, which makes the least direct gap 2.45 eV, as in HSE06. That is also its band gap.", "The transition across r²SCAN+U's least direct gap is weak: its Kane energy 2|p|²/m is 0.02 eV, as a mean over polarisations. No transition at that point up to 3.0 eV higher has a mean Kane energy of 1 eV.", "Direct absorption that is under 1 per μm, but can still matter in a thick piece, begins at the least direct gap of 2.45 eV.", "Some polarisation reaches 1 per μm at 2.83 eV, and at 3.14 eV all of them do, a spread of 0.31 eV. The first polarisation lies along b and the last at 4° from a, 89° apart. In between, the strongest absorption falls back to 1.3 per μm, at 2.89 eV.", "Up to 9 eV, the mean ε₂, smoothed by 0.1 eV, has peaks of 1.1 at 3.4 eV, 2.3 at 5.9 eV and 4.2 at 6.9 eV.", "The mean index rises by 0.0808 from 656 to 486 nm, for an Abbe number of 14.7, which doesn't count, since the crystal absorbs at or near those wavelengths.", "Sunlight (AM1.5G) offers 6.8 mA/cm² above the band gap of 2.45 eV, of which a film 500 nm thick on a mirror, with no reflection at its front, absorbs 3.1. With only the radiative loss of a perfect absorber with that gap, a film's efficiency would be 6.2%.", "The remaining notes are on the crystal's structure and ground state.", "The crystal lies 24 meV per atom above another structure of this formula, one from the Materials Project in space group Pmm2."]}, "run_times": {"this_property": ["HSE06 single point with band energies (56 atoms, 12 k-points, bands at 6 k-points, spin-polarised): 2.6 min on 32 vCPUs (AMD EPYC).", "r²SCAN+U single point with independent-particle optics (56 atoms, 72 k-points, 547 bands, k·p interpolation between the k-points, spin-polarised): 13 min on 16 vCPUs (AMD EPYC).", "r²SCAN+U single point with independent-particle optics (56 atoms, 72 k-points, 1 k-point for the optics, 227 empty bands, spin-polarised): 5.2 min on 16 vCPUs (AMD EPYC).", "Together these used 6.1 vCPU-hours."]}}